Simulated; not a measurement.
{"material": "amorphous SiO₂/largely crystalline HfO₂ with an oxide layer of 50% In and 50% Ti", "family": "dipole layers between amorphous silica and largely crystalline hafnia", "design": {"dopant": "In", "codopant": "Ti", "share": 50}, "added_cations_1e14_per_cm2": {"In": 3.63, "Ti": 3.63}, "method": "Learned potentials made this structure. NEP89 quenched the two films, and PET-MAD relaxed them, and then, with every mass set to 25 u, melted the middle of the stack at 5000 K, held it at 3200 K for 4.5 ps, cooled it to 1400 K in 9 ps and then to 100 K, and relaxed it. r²SCAN at 500 eV (PAW, Γ point, dipole correction) then relaxed it for up to 12 steps, towards 0.12 eV/Å. Atoms tagged 0 stayed where the potentials put them, and those tagged 2 moved as one body. The undoped stacks' and crystalline oxides' values were calculated beforehand in the DFT code, with the same PAW files. A threshold shift is the vacuum step of a blank, which is the same stack with a layer of HfO₂, less this stack's.", "check_against_measurements": "This method missed its check: for six elements, differences between mean shifts were 0.32 V off, where 0.25 was allowed and predicting no change gives 0.44. That supports a large change's direction, and not its size. The other quantities are unchecked. No measured shift was compared for In. Measured with Ti alone, in other stacks: about +0.25 V for 1 nm of its oxide (Maeng et al., Applied Physics Letters 96, 082905, 2010).", "limits": "There is no silicon channel, gate metal or fixed charge, and the layer was put at the interface by hand. The potentials have no explicit long-range electrostatics. PET-MAD's energies favour large dipoles more than r²SCAN's do, so it probably exaggerates differences between layers. The slab's free faces can set its gap. The melt's height is fixed by an assumed volume for each oxide, which the added thickness mostly repeats.", "note": "This is one small glass. Its step scatters from glass to glass by 0.6 to 1.2 V, depending on the layer, so only the mean of many is a prediction. A state's shares are as the DFT code divides it among the atoms, and another division would give other shares.", "zero_of_the_shifts": "The blank only adds HfO₂ to HfO₂, which should shift nothing, yet its vacuum step lies 0.26 ± 0.05 V from that of the stack with no layer, for an unknown cause. So the zero of these shifts is unsure by about that much, and those from the blank were mostly more negative than the measured ones. This layer's mean shift is negative from the blank and positive from the stack with no layer, so the calculation doesn't show which way it moves a threshold.", "threshold_shift_of_all_cells_V": {"mean": -0.048, "standard_error": 0.059, "cells": 126, "mean_from_the_stack_with_no_layer": 0.223}, "r2SCAN": {"vacuum_step_hafnia_less_silica_eV": -1.274, "slab_gap_eV": 3.142, "highest_filled_state_shares": {"O": 0.95, "Si": 0.0, "Hf": 0.05, "In": 0.0, "Ti": 0.0}, "lowest_empty_state_shares": {"O": 0.5, "Si": 0.01, "Hf": 0.04, "In": 0.4, "Ti": 0.04}, "threshold_shift_V": -0.122, "largest_force_left_eV_per_angstrom": 0.111, "dopants": {"In": {"effective_coordination_number": 4.45, "oxygen_bond_angstrom": 2.125, "share_of_its_oxygens_on_Si": 0.36, "share_of_its_oxygens_on_Hf": 0.43}, "Ti": {"effective_coordination_number": 4.4, "oxygen_bond_angstrom": 1.882, "share_of_its_oxygens_on_Si": 0.12, "share_of_its_oxygens_on_Hf": 0.76}}, "Si_O_Si_bridges": 44, "oxygens_on_one_Si": 8, "O_O_bonds": 0}, "structure_from_the_learned_potentials": {"cell_angstrom": [10.5, 10.5, 29.0], "elements": "O O Si O Si O O O O O Si Si O O O O O O O Si O O Si O O O O O Si O O O O Si O Si O Si O O Si O O O Si O O O Si O Si Si Si Si Si O O O O O O O O O Si Si Si Si O Si O Si O O O Hf O O O O O O O Hf Hf O O O O O Hf Hf O O O O O O Hf Hf O O Hf O Hf O O Hf Hf O Hf Hf O O Hf O Hf O O Hf O O O O O O Hf O Hf O O Hf O O O Hf O Hf Hf O O Hf Hf O O O O In Ti O In O O Ti O O In O O O In O O Ti Ti O", "tags": "1110110010000111110001001100101010111010100110110100000000110000011111112122121211122221112122111121111112211221122212222121222211221112112221121111111111111111111111", "positions_angstrom": [[1.932, 3.653, 11.87], [10.37, 4.681, 9.623], [2.125, 0.528, 9.465], [2.556, 7.418, 8.681], [1.288, 2.172, 11.959], [7.97, 1.598, 13.283], [2.048, 0.667, 7.854], [3.734, 3.728, 5.92], [1.565, 9.557, 9.82], [0.396, 8.59, 7.636], [4.088, 7.032, 8.33], [5.14, 9.681, 6.801], [4.251, 5.845, 7.243], [2.148, 1.225, 12.916], [6.751, 9.088, 12.902], [8.165, 4.042, 12.294], [0.231, 7.32, 9.862], [0.465, 5.858, 12.0], [7.866, 5.01, 7.531], [4.957, 4.532, 6.604], [5.914, 10.472, 8.003], [8.234, 0.001, 9.244], [1.022, 4.642, 8.494], [4.654, 8.32, 7.54], [6.266, 1.58, 10.154], [6.345, 9.029, 10.211], [7.579, 8.41, 7.832], [7.849, 2.363, 8.27], [8.77, 2.519, 12.297], [9.134, 9.117, 5.759], [10.351, 2.438, 12.655], [1.551, 3.405, 7.582], [7.091, 4.258, 9.896], [1.189, 8.236, 8.984], [5.681, 6.65, 14.141], [10.199, 6.01, 10.598], [4.619, 8.004, 11.8], [7.139, 3.821, 8.35], [3.777, 5.429, 11.712], [9.204, 5.132, 5.388], [3.084, 4.164, 10.892], [6.347, 9.361, 5.726], [3.873, 10.435, 6.128], [2.422, 4.718, 9.493], [5.676, 9.25, 11.682], [7.524, 7.031, 5.645], [6.299, 5.916, 11.743], [1.312, 1.578, 10.411], [2.306, 0.413, 6.27], [3.712, 0.668, 9.724], [7.704, 5.474, 5.982], [7.001, 9.549, 8.826], [0.225, 5.644, 5.776], [2.143, 3.384, 6.04], [7.676, 8.526, 6.206], [5.615, 3.677, 7.821], [6.231, 4.824, 5.576], [2.024, 1.841, 5.537], [4.918, 6.578, 9.617], [8.788, 2.026, 10.752], [0.423, 7.21, 5.32], [0.58, 5.734, 7.369], [1.295, 9.807, 5.604], [1.266, 4.502, 5.211], [0.193, 8.676, 6.044], [4.902, 6.515, 11.228], [7.551, 5.066, 11.207], [7.797, 1.501, 9.635], [8.628, 6.198, 10.827], [5.398, 2.528, 15.684], [4.189, 2.93, 10.882], [4.768, 1.404, 10.689], [9.212, 6.88, 21.954], [0.346, 8.45, 13.204], [7.462, 9.633, 23.728], [5.715, 8.344, 23.348], [4.035, 0.137, 20.109], [2.217, 4.36, 21.764], [3.826, 5.242, 20.078], [3.966, 1.95, 23.787], [0.585, 5.594, 20.157], [7.733, 8.809, 18.656], [2.509, 8.068, 17.908], [9.219, 3.102, 23.352], [0.464, 0.516, 22.254], [5.72, 4.352, 21.768], [0.468, 1.95, 23.781], [6.744, 2.004, 16.442], [9.677, 5.287, 17.587], [0.225, 3.28, 19.425], [9.213, 8.345, 23.347], [9.268, 9.686, 19.647], [3.96, 9.634, 23.722], [7.464, 7.193, 23.775], [7.527, 5.641, 20.133], [2.573, 2.632, 19.18], [5.385, 7.969, 18.047], [3.889, 8.059, 19.982], [7.464, 5.761, 22.248], [7.28, 1.524, 18.381], [0.859, 2.443, 16.619], [0.233, 7.981, 16.014], [9.37, 6.594, 16.093], [2.205, 0.223, 18.166], [5.555, 9.275, 19.704], [3.961, 7.195, 23.774], [3.964, 4.39, 23.72], [1.329, 4.306, 16.308], [0.677, 1.605, 18.462], [0.46, 9.636, 23.719], [3.963, 5.764, 22.248], [2.09, 9.179, 19.562], [0.242, 8.422, 19.441], [7.468, 1.948, 23.789], [3.965, 0.516, 22.26], [0.466, 4.391, 23.716], [4.086, 5.503, 14.642], [5.718, 9.603, 21.77], [2.215, 6.883, 21.95], [5.719, 3.099, 23.355], [2.217, 1.631, 21.966], [7.377, 0.34, 20.147], [5.714, 6.877, 21.958], [2.218, 5.076, 18.006], [2.212, 9.606, 21.764], [9.217, 4.356, 21.765], [2.217, 3.102, 23.35], [5.717, 1.627, 21.973], [3.939, 1.354, 18.45], [3.716, 6.49, 16.264], [9.215, 1.631, 21.968], [7.466, 0.514, 22.261], [7.848, 3.331, 19.053], [8.701, 6.894, 14.149], [5.44, 5.309, 18.061], [2.213, 8.347, 23.344], [0.511, 0.368, 20.149], [5.985, 4.364, 19.597], [0.463, 5.766, 22.242], [7.469, 4.389, 23.723], [9.208, 9.606, 21.768], [9.295, 4.764, 19.478], [3.878, 6.55, 18.378], [0.465, 7.195, 23.77], [8.435, 9.747, 15.243], [7.442, 7.22, 16.306], [5.492, 2.469, 19.088], [2.376, 8.173, 15.858], [0.589, 6.76, 13.553], [5.964, 9.165, 15.439], [6.856, 0.314, 14.326], [9.26, 0.776, 18.233], [4.018, 2.085, 16.554], [6.677, 8.692, 17.06], [5.093, 1.518, 14.415], [2.378, 6.798, 14.116], [2.874, 1.483, 14.774], [5.706, 0.04, 18.059], [2.676, 3.904, 14.944], [1.891, 10.154, 15.292], [10.387, 9.739, 14.753], [5.001, 0.236, 11.855], [0.177, 5.388, 15.067], [7.046, 7.731, 14.357], [1.988, 4.348, 19.745], [5.35, 4.06, 15.247]]}, "structure_after_r2SCAN": {"cell_angstrom": [10.5, 10.5, 29.0], "elements": "O O Si O Si O O O O O Si Si O O O O O O O Si O O Si O O O O O Si O O O O Si O Si O Si O O Si O O O Si O O O Si O Si Si Si Si Si O O O O O O O O O Si Si Si Si O Si O Si O O O Hf O O O O O O O Hf Hf O O O O O Hf Hf O O O O O O Hf Hf O O Hf O Hf O O Hf Hf O Hf Hf O O Hf O Hf O O Hf O O O O O O Hf O Hf O O Hf O O O Hf O Hf Hf O O Hf Hf O O O O In Ti O In O O Ti O O In O O O In O O Ti Ti O", "tags": "1110110010000111110001001100101010111010100110110100000000110000011111112122121211122221112122111121111112211221122212222121222211221112112221121111111111111111111111", "positions_angstrom": [[1.833, 3.672, 11.842], [10.35, 4.684, 9.611], [2.086, 0.537, 9.464], [2.556, 7.418, 8.681], [1.205, 2.179, 11.939], [7.822, 1.669, 13.295], [2.048, 0.667, 7.854], [3.734, 3.728, 5.92], [1.55, 9.56, 9.822], [0.396, 8.59, 7.636], [4.088, 7.032, 8.33], [5.14, 9.681, 6.801], [4.251, 5.845, 7.243], [2.111, 1.264, 12.886], [6.606, 9.096, 12.915], [8.149, 4.1, 12.279], [0.244, 7.31, 9.873], [0.267, 5.85, 12.032], [7.866, 5.01, 7.531], [4.957, 4.532, 6.604], [5.914, 10.472, 8.003], [8.211, 0.011, 9.269], [1.022, 4.642, 8.494], [4.654, 8.32, 7.54], [6.214, 1.605, 10.132], [6.315, 9.036, 10.206], [7.579, 8.41, 7.832], [7.849, 2.363, 8.27], [8.687, 2.55, 12.314], [9.134, 9.117, 5.759], [10.271, 2.405, 12.672], [1.551, 3.405, 7.582], [7.042, 4.259, 9.896], [1.189, 8.236, 8.984], [5.307, 6.699, 14.132], [10.126, 6.017, 10.567], [4.522, 8.031, 11.739], [7.139, 3.821, 8.35], [3.686, 5.457, 11.728], [9.204, 5.132, 5.388], [3.021, 4.179, 10.904], [6.347, 9.361, 5.726], [3.873, 10.435, 6.128], [2.401, 4.732, 9.492], [5.596, 9.262, 11.647], [7.524, 7.031, 5.645], [6.237, 5.927, 11.764], [1.244, 1.584, 10.391], [2.306, 0.413, 6.27], [3.666, 0.698, 9.743], [7.704, 5.474, 5.982], [7.001, 9.549, 8.826], [0.225, 5.644, 5.776], [2.143, 3.384, 6.04], [7.676, 8.526, 6.206], [5.615, 3.677, 7.821], [6.231, 4.824, 5.576], [2.024, 1.841, 5.537], [4.893, 6.555, 9.626], [8.717, 2.046, 10.774], [0.423, 7.21, 5.32], [0.58, 5.734, 7.369], [1.295, 9.807, 5.604], [1.266, 4.502, 5.211], [0.193, 8.676, 6.044], [4.835, 6.519, 11.239], [7.495, 5.101, 11.187], [7.754, 1.511, 9.642], [8.543, 6.233, 10.723], [5.102, 2.584, 15.723], [4.142, 2.962, 10.911], [4.723, 1.442, 10.693], [8.856, 6.905, 22.002], [-0.02, 8.468, 13.245], [7.106, 9.658, 23.776], [5.359, 8.369, 23.396], [3.682, 0.188, 20.149], [1.861, 4.385, 21.812], [3.477, 5.293, 20.123], [3.61, 1.975, 23.834], [0.228, 5.634, 20.205], [7.378, 8.902, 18.658], [2.152, 8.122, 17.945], [8.863, 3.126, 23.4], [0.108, 0.541, 22.302], [5.364, 4.377, 21.815], [0.112, 1.975, 23.829], [6.437, 2.117, 16.524], [9.361, 5.322, 17.622], [-0.123, 3.327, 19.498], [8.857, 8.37, 23.394], [8.908, 9.748, 19.689], [3.604, 9.659, 23.77], [7.108, 7.217, 23.822], [7.181, 5.69, 20.181], [2.218, 2.678, 19.22], [5.02, 8.051, 18.063], [3.543, 8.11, 20.023], [7.108, 5.786, 22.296], [6.927, 1.591, 18.443], [0.479, 2.509, 16.689], [-0.147, 8.036, 16.058], [9.007, 6.632, 16.127], [1.856, 0.277, 18.204], [5.2, 9.334, 19.74], [3.605, 7.219, 23.822], [3.608, 4.414, 23.768], [0.945, 4.367, 16.375], [0.328, 1.662, 18.516], [0.104, 9.66, 23.766], [3.607, 5.788, 22.296], [1.732, 9.232, 19.598], [-0.119, 8.486, 19.478], [7.112, 1.973, 23.837], [3.609, 0.541, 22.308], [0.11, 4.416, 23.763], [3.728, 5.546, 14.685], [5.362, 9.628, 21.817], [1.859, 6.908, 21.998], [5.363, 3.123, 23.402], [1.861, 1.655, 22.014], [7.01, 0.379, 20.198], [5.358, 6.902, 22.006], [1.872, 5.127, 18.054], [1.856, 9.631, 21.812], [8.861, 4.38, 21.812], [1.861, 3.127, 23.398], [5.361, 1.652, 22.021], [3.591, 1.406, 18.492], [3.38, 6.542, 16.304], [8.859, 1.656, 22.016], [7.11, 0.538, 22.309], [7.488, 3.392, 19.094], [8.341, 6.916, 14.194], [5.109, 5.377, 18.108], [1.857, 8.371, 23.391], [0.165, 0.408, 20.196], [5.63, 4.42, 19.646], [0.107, 5.79, 22.29], [7.113, 4.414, 23.77], [8.852, 9.631, 21.816], [8.943, 4.803, 19.52], [3.533, 6.597, 18.412], [0.109, 7.22, 23.818], [8.111, 9.874, 15.306], [7.086, 7.303, 16.332], [5.132, 2.524, 19.154], [2.002, 8.231, 15.896], [0.259, 6.778, 13.581], [5.648, 9.239, 15.411], [6.597, 0.385, 14.266], [8.907, 0.855, 18.31], [3.712, 2.125, 16.577], [6.304, 8.786, 17.066], [4.848, 1.559, 14.462], [2.03, 6.856, 14.169], [2.57, 1.544, 14.817], [5.342, 0.112, 18.095], [2.307, 3.964, 15.025], [1.541, 10.224, 15.294], [10.037, 9.789, 14.772], [4.97, 0.268, 11.853], [-0.17, 5.456, 15.101], [6.694, 7.755, 14.386], [1.634, 4.393, 19.794], [5.004, 4.112, 15.267]]}, "run_times": ["melt and quench of 2 cells with the learned potential PET-MAD, 64 runs (166 atoms): 2,006 to 6,057 s each on 4 vCPUs (AMD EPYC, Intel Xeon).", "r²SCAN relaxation, 127 runs (166 atoms): 87 to 971 s each on 16 vCPUs (AMD EPYC, Intel Xeon).", "HSE06 single point, 4 runs (166 atoms): 554 to 1,938 s each on 16 vCPUs (AMD EPYC, Intel Xeon)."]}